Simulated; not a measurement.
{"formula": "K2Te", "space_group": "Fm-3m", "property": "point defect", "of": {"defect": "Pm on K's site"}, "method": {"name": "r²SCAN+rVV10 supercell at one k-point, searched from several starting structures in PBEsol, corrected for its size, and set against HSE06's band edges, with the 4f electrons of Pm held in the core, as many as Pm³⁺ has", "program": "VASP 6.6.1, with our DFT code for the band edges and the permittivity, and pydefect 0.10.1 for the correction", "known_error": "This sort of defect wasn't checked systematically, but donors' levels deeper than 0.1 eV were 0.4 eV from measured ones on average, and anion vacancies' 0.6 eV; any level at which the 4f shell of Pm gains or loses an electron is missing, and so is any charge that needs one; formation energies were 0.5 eV off for Schottky and Frenkel pairs, nearly all in halides, and a like calculation of neutral oxygen vacancies was 0.8 eV off."}, "notes": ["Charges from +2 to 0 were calculated, in a supercell of 48 atoms whose images lie 14.1 Å apart. There, at one mean-value k-point, away from Γ, VASP relaxed ten defect structures with PBEsol, and then, with r²SCAN+rVV10, the best at each charge that the defect held. A relaxation stops, often at its first step in the second functional, once it is predicted to gain under 4 meV more in the first or 8 meV in the second, and that gain is counted. One that runs out of steps may have up to 50 meV left. The size correction (after Kumagai and Oba) uses a static permittivity of 5.4.", "The 4f electrons of Pm are held in the core, so any band edge, level or trapping that they would bring is left out.", "The remaining notes are on the crystal's structure and ground state.", "The gap in r²SCAN+rVV10 is typically 20 to 30% too narrow, by our tests.", "With spin–orbit coupling a gap in r²SCAN+rVV10 is usually too narrow, so it needn't be nearer the real one than the gap without."], "caution": "Some of these results are doubtful; see the notes after them.", "values": {"host_band_gap_eV": 2.99, "stable_charges": [2, 1], "further_charges_may_be_stable": true, "transition_levels": [{"charges": "+2/+1", "above_valence_band_eV": null, "below_conduction_band_eV": null}], "formation_energy_with_fermi_level_at_valence_band_top_eV": {"+2": -3.1, "+1": null}, "formation_energy_with_fermi_level_in_mid_gap_eV": -0.1, "growth_for_these_energies": {"favours_the_defect": "most", "chemical_potentials_from_elements_at_0_K_eV": {"Pm": 0.0, "K": -0.1}, "in_equilibrium_with": ["elemental Pm", "solid Pm₃Te₂ from Alexandria"]}, "unpaired_electrons_outside_4f_shells": {"+2": 0, "+1": 1}}, "structure": {"cell": {"a": 8.12}, "sites": [["K", "8c", 0.25, 0.25, 0.25], ["Te", "4a", 0, 0, 0]], "relaxed_in": "r²SCAN+rVV10", "starting_structure": "a measured one from the Crystallography Open Database"}, "ground_state": {"method": "r²SCAN+rVV10", "program": "our DFT code", "energy_above_hull_meV_per_atom": 0, "magnetic_order": "none"}, "notes_on_the_results": {"notes": ["Aligned by the mean electrostatic potential, HSE06's valence-band top lies 0.28 eV below r²SCAN+rVV10's, and its conduction-band bottom 0.20 eV above r²SCAN+rVV10's, whose gap is 2.52 eV with the supercell's settings. These values leave out spin–orbit coupling, which narrows the ground state's gap by 0.21 eV. Unless it is said below, a deep level stays put while those edges move, so its depth changes by that edge's shift.", "It isn't known whether the defect can turn negative.", "At a charge of +2, it has 4 Te at 3.08 to 3.12 Å and 4 K at 4.23 to 4.26 Å, where K had 4 Te at 3.52 Å and 6 K at 4.06 Å (of which 2 K are now 4.28 Å away). At a charge of +1 the defect has the localised electron. 81% of its orbital is on one Pm. The Pm's 4 bonds to Te, of 3.08 to 3.12 Å, lengthen by between 0.05 and 0.10 Å.", "The following capture's numbers are only for information, and aren't settled, since the energy of one of its two charges isn't. At a charge of +1 the defect can capture a hole from the valence-band top, which frees 1.85 eV. The atoms then move, by 2.4 amu^½ Å in mass-weighted distance, and give 0.41 eV to phonons, so the emission peaks at 1.44 eV. Of that relaxation, 0.18 eV is the correction for the cell's size, mostly for the ions' polarisation beyond it. The motion and its forces are only those within the cell. By the forces that set off that motion, the phonons' mean energy is 15 meV, and so the Huang–Rhys factor is 27. That makes the band 0.19 eV wide at half its height in the cold, and 0.35 eV at 300 K. The two states' parabolas cross 1.2 eV up, which is the classical barrier to capture without light. Any error in HSE06's gap passes into these energies.", "At a charge of +1 the electron settles deeply on Pm, whose empty d levels r²SCAN may put far too low, so that charge's energy and levels aren't settled. Whether a charge more negative than +1 is stable isn't known, since that turns on an energy that this method can't give.", "These numbers aren't settled, and are only for information. With the Fermi level at the valence-band top, the formation energy came out at −1.25 eV at a charge of +1 and 1.60 eV or less at 0. A bound isn't a run's energy, but that of the next charge with a weakly bound carrier added. A localised carrier's energy is from an orbital of the distorted cell without it, and moves with its band edge from r²SCAN to HSE06. Counted from the valence-band top, the runs put the level (+2/+1) at 1.85 eV.", "With the Fermi level less than 1.55 eV above the valence-band top its energy is below zero, so it would form until it had pushed the Fermi level back.", "Only the nearest neighbours are listed, so longer bonds may be left out. HSE06 often makes so wide a gap too narrow, by a few tenths of an eV or, in the widest, by over 2 eV, so levels may lie further from one edge or both than is given, and one just inside the true gap may be missed. The edges' error also passes into the formation energies of charged states, and of those with a shallow or localised carrier.", "Another form of this crystal is 1 meV per atom lower, so this one may be unstable to a distortion that this supercell can't hold."]}, "run_times": {"this_property": ["Our DFT code, r²SCAN single point, 2 runs (3 atoms): 4 s (4×4×4 k-mesh) and 4 s (7×7×7 k-mesh) on 4 vCPUs (AMD EPYC).", "Our DFT code, r²SCAN single point with band energies, 2 runs (3 atoms, 4×4×4 k-mesh): 3 s (bands at 12 k-points) and 4 s (bands at 33 k-points) on 4 vCPUs (AMD EPYC).", "Our DFT code, HSE06 single point with band energies (3 atoms, 4×4×4 k-mesh, bands at 1 k-point): 10 s on 16 vCPUs (AMD EPYC).", "Our DFT code, r²SCAN single point with band energies (3 atoms, 5×5×5 k-mesh, bands at 4 k-points): 5 s on 4 vCPUs (AMD EPYC).", "Our DFT code, r²SCAN DFPT Γ-point phonons, permittivity and Born charges with their ground state (3 atoms, 5×5×5 k-mesh, further k-points of its own for the field's response): 17 s on 4 vCPUs (AMD EPYC).", "pydefect, finite-size charge corrections, 9 runs: 2 to 3 s each on 4 vCPUs, summing to 21 s.", "Its runs, timed or not, include those on the perfect crystal, and any on an element, but not those behind its hull of competing phases."]}}